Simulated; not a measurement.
{"film": "amorphous In–Ga oxide (In:Ga = 1:5)", "defect": "one H in an oxygen vacancy", "method": "Plane-wave PAW DFT in VASP 6.6.1, with the potentials In_d, Ga_d_GW, Zn, O and H, at 450 eV, in a periodic amorphous cell of about 72 metal atoms, made self-consistent at the one k-point (¼, ¼, ¼). Each run begins with a rough one in PBEsol, which in a charged cell gives a BRMIX warning, as it starts from neutral atoms. Every run is a single point at a structure that r²SCAN relaxed in our DFT code, in a cell that a learned potential had quenched. A defect's structure is a minimum from a search about one site. It needn't be the lowest there, nor its charge the stable one. The cell has one defect for about 100 O, and a uniform background cancels any charge. Its O are matched to the perfect film's by the least movement, which also names any vacant site, and a distance from the defect is from the nearest of that site and its H. r²SCAN and LAK are meta-GGAs, and HSE06 is a screened hybrid. A shift is a core electron's binding energy, as XPS sees it, less its element's mean in the perfect cell. An initial-state shift has no hole, and is that of the depth of r²SCAN's 1s level, for the metals too. A shift with the hole comes from the cost in total energy of taking an electron from one atom's O 1s, In 3d, Ga 2p or Zn 2p shell and out of the cell, while the valence electrons relax, without spin, and the atoms and the other core electrons are held. That cost less the 1s level's depth is set against its mean over eight O, or two atoms of that metal, drawn at random from the perfect cell, and the difference is added to the initial-state shift. A defect's cell is aligned with the perfect one on the levels of the half of the atoms that lie furthest from the defect. The atoms described are any hydroxyl's O, the nearest metal to any H on metal and, where electrons are trapped, the nearby metal or pair of metals whose spheres gain most s electrons in r²SCAN. Beside an H, those must also match the metals that hold the electrons in our DFT code. If that leaves no O or no metal, the most changed one is added, which is that within 4 Å whose 1s level the defect moves most, up or down. In, Ga and Zn count as bonded to O within 2.65, 2.35 and 2.5 Å, and to H within 2.45, 2.2 and 2.25, and H to O within 1.3.", "film's_making": "The film is modelled by 8 cubic, periodic and stoichiometric cells of 180 atoms, with no surface and no hydrogen of their own. A learned potential cooled each from a melt, at 10 K/ps from 1,900 to 700 K, at no pressure. r²SCAN relaxed the cells to zero pressure, though a cube keeps a shear stress of about 1 GPa, and aged them: it put a vacancy (neutral, and +2) or a proton at each O, or a hydride beside each metal atom, relaxed, undid that and relaxed again, and kept any form that was over 0.04 eV lower with no O–O or metal–metal bond. A wider search can still find lower ones. A sputtered or ALD film isn't made so, and its structure may differ.", "known_errors": "An initial-state shift can have the wrong sign beside a defect: in our first 450 or so defects, r²SCAN's hole added 0.4 to 1.0 eV at a hydroxyl, and took 0.3 to 1.0 eV from a metal with trapped electrons, 0.2 ± 0.1 from a hydride's metal and 0.1 ± 0.2 from an O beside a vacancy. Beside a charged defect that was alone, with no free carriers, the shifts would be roughly 0.2 eV higher for each positive charge and lower for each negative one, which can be 100% of them, and that isn't added. The few drawn atoms leave the zero of the shifts with a hole unsure by about 0.04 eV, or 8% of a shift of 0.5 eV. In five defects' cells, a cutoff of 600 eV or four k-points moved r²SCAN's shifts by at most 0.01 eV, or 2% of their mean size. Between gases, such shifts were within about 5% of those of PySCF with all electrons, though each metal had only two or three gases. No larger cell was tried, and no second code has repeated a film.", "lab_check": "Against hydroxyls' measured O 1s shifts in eight crystalline hydroxides and oxyhydroxides, r²SCAN's were 14% (0.16 eV) off on average, mostly too small, which passes our bar of 25%. LAK's and HSE06's were 12% off. In amorphous InGaZnO₄, ZnGa₂O₄ and ZnAl₂O₄, seven separations of O 1s from a metal's line, less the same in that metal's own oxide, were 92% (0.23 eV) off in r²SCAN, which misses that bar, though the sources themselves scatter by 0.1 to 0.3 eV. The shifts of metal–metal bonds in GaSe and InSe had the right sign and were 33% too small, but are too few for a test. No shift at a vacancy or a hydride was checked.", "series": "XPS shifts: single H atoms in oxygen vacancies in amorphous In–Ga oxide (In:Ga = 1:5)", "cell": {"name": "cell 4, site 73", "atoms_with_no_defect": "In12 Ga60 O108", "side_Å": 13.06, "film's_density_g/cm³": 5.5}, "charge": "+1", "hydrogen_is": "H on metal", "metals_about_the_vacant_site_in_the_perfect_film": "Ga3", "atoms_within_4_Å_of_the_defect_or_described_below,_by_their_numbers_in_this_cell,_xyz_in_Å": "the vacant site: -0.07 -0.35 0.02; H 179: 0.00 0.00 0.00; Ga 30: 0.64 1.45 -0.09; Ga 69: -0.01 -1.28 -1.48; O 148: 0.07 -2.18 0.26; Ga 61: -0.22 -1.34 1.93; O 91: -0.98 2.42 0.00; O 146: -0.40 0.12 -2.63; O 177: -0.47 0.39 2.63; O 75: 1.63 1.47 -1.61; O 107: 2.02 1.64 1.19; O 79: 1.66 -1.85 -2.14; O 117: -1.18 -2.70 -2.06; O 97: 1.18 -2.02 2.90; O 176: -1.66 -2.37 2.48; Ga 65: -2.69 2.23 -0.73; Ga 17: 1.18 -3.75 0.40; Ga 68: 0.95 1.24 -3.46; O 113: -2.98 -0.55 -2.44; O 84: -3.71 0.88 -0.06", "atoms": [{"line": "O 1s of atom 148", "is": "the most changed O within 4 Å", "neighbours_(and_how_many_O_each_metal_has)": "Ga at 1.89 Å (4 O), Ga at 1.92 Å (4 O), Ga at 1.96 Å (4 O); H at 2.20 Å", "from_the_defect_Å": 1.86, "in_the_perfect_film": "Ga at 1.85 Å (4 O), Ga at 1.99 Å (5 O), In at 2.25 Å (6 O)", "moved_from_there_Å": 0.85, "initial-state_shift_in_r²SCAN_eV": 0.41, "of_which_the_change_from_the_perfect_film_eV": 1.06, "shift_with_the_hole_eV": {"r²SCAN": 0.26, "LAK": 0.26, "HSE06": 0.28}}, {"line": "Ga 2p of atom 30", "is": "the nearest metal to an H on metal", "neighbours": "O at 1.81, 1.89 and 1.89 Å; H at 1.59 Å; nearest metal Ga at 3.12 Å", "from_the_defect_Å": 1.59, "in_the_perfect_film": "O at 1.82, 1.85, 1.88 and 1.89 Å; nearest metal Ga at 3.14 Å", "moved_from_there_Å": 0.11, "initial-state_shift_in_r²SCAN_eV": 0.41, "of_which_the_change_from_the_perfect_film_eV": 0.09, "shift_with_the_hole_eV": {"r²SCAN": 0.22, "LAK": 0.24, "HSE06": 0.22}}], "other_atoms_within_4_Å": {"columns": "the atom (and its neighbours), its distance from the defect in Å, its initial-state shift in r²SCAN, and the change in that from the perfect film, in eV", "rows": ["Ga 69 (4 O and 1 H, was 4 O) 1.76 0.33 0.31", "Ga 61 (4 O, was 5 O) 2.16 0.34 0.52", "O 91 (Ga3) 2.61 0.62 -0.04", "O 146 (InGa2) 2.67 -0.64 -0.02", "O 177 (Ga3) 2.70 0.49 0.52", "O 75 (Ga3) 2.72 -0.36 -0.10", "O 107 (Ga3) 2.86 0.58 -0.10", "O 79 (InGa2) 3.15 -0.01 -0.03", "O 117 (Ga3) 3.33 0.32 0.04", "O 97 (InGa2) 3.56 -0.01 0.04", "O 176 (InGa2) 3.56 0.45 0.49", "Ga 65 (4 O) 3.57 0.28 -0.03", "Ga 17 (4 O) 3.64 0.18 0.41", "Ga 68 (5 O) 3.80 -0.49 -0.07", "O 113 (InGa2) 3.81 -0.47 -0.10", "O 84 (Ga3) 3.82 0.56 -0.03"]}, "initial-state_shifts_in_r²SCAN_of_the_cell's_107_O": {"mean_change_from_the_perfect_film_of_the_12_within_4_Å_eV": 0.15, "greatest_eV": {"here": 0.96, "at_the_same_sites_in_the_perfect_film": 1.01}, "number_over_+0.8_eV": {"here": 4, "at_the_same_sites_in_the_perfect_film": 3}}, "rough_addition_to_the_shifts_beside_the_defect_if_it_were_alone,_with_no_background_or_free_carriers,_as_a_point_charge_in_the_film's_calculated_static_permittivity_eV": 0.22, "mean_seconds_for_one_hole_on_16_vCPUs,_with_the_last_two_starting_from_r²SCAN's_orbitals": {"the start in PBEsol": 260, "r²SCAN": 414, "LAK": 455, "HSE06": 2882}, "run_times": ["r²SCAN ground state, with core levels and field gradients, in VASP, 2 runs (180 atoms): 589 to 686 s each on 16 vCPUs (AMD EPYC, Intel Xeon).", "single points with a core hole in r²SCAN, then LAK, then HSE06, in VASP, 2 runs (180 atoms): 4,004 to 4,019 s each on 16 vCPUs (AMD EPYC).", "LAK ground state, with core levels and field gradients, in VASP (180 atoms): 1,065 s on 16 vCPUs (AMD EPYC).", "HSE06 ground state, with core levels and field gradients, in VASP (180 atoms): 3,628 s on 16 vCPUs (Intel Xeon)."]}